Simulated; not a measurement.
{"formula": "CaRh2B2", "space_group": "Fddd", "property": "vacancy", "of": {"defect": "Rh vacancy", "charge": 0}, "method": {"name": "r²SCAN supercell, relaxed in a fixed cell", "program": "dft", "known_error": "In 25 pure metals the vacancy's energy was 0.3 eV from the measured one on average and up to 1.1 eV off; no alloy or metallic compound was checked, and of magnetic compounds only two oxides, whose O vacancies were 0.3 and 0.9 eV too high."}, "notes": ["It is in a supercell of 60 atoms that repeats every 10.3 Å.", "In the compound the chemical potential of Rh is at most its element's, and wherever it is lower, the vacancy costs less by as much."], "values": {"formation_energy_with_its_atom_put_in_its_element_eV": 3.69, "the_same_with_no_atom_moved_eV": 4.26, "element_as": "fcc Rh (space group Fm-3m)", "change_of_net_moment_muB": 0.0}, "structure": {"origin_choice": 2, "cell": {"a": 5.922, "b": 9.225, "c": 10.515}, "sites": [["Ca", "8a", 0.125, 0.125, 0.125], ["Rh", "16g", 0.125, 0.125, 0.4946], ["B", "16f", 0.125, 0.4489, 0.125]], "relaxed_in": "r²SCAN", "starting_structure": "a measured one from the Crystallography Open Database"}, "ground_state": {"method": "r²SCAN", "program": "dft", "energy_above_hull_meV_per_atom": 0, "magnetic_order": "none"}, "notes_on_the_results": {"notes": ["Relaxing moves the nearest atoms: 4 B by 0.11 Å outwards on average.", "A learned potential (PET-OMat) gave DFT its first guess. It also pushed the atoms around this vacancy to look for other minima, and the lowest that it reached in that way led DFT to a higher form. Also relaxed: the same site from a pushed guess, 0.40 eV higher (its largest move is B's 0.64 Å and its shortest new contact is B–B at 2.05 Å). That comparison is only on the relaxation's coarser k-points."]}, "run_times": {"this_property": ["The learned potential PET-OMat, relaxations of a supercell with a vacancy (59 atoms, 1 defect position): 44 s on 16 vCPUs (AMD EPYC).", "r²SCAN relaxation in a fixed cell, 3 runs (24 k-points): from 34 s (60 atoms, 5 steps) to 52 s (59 atoms, 7 steps) on 16 vCPUs (AMD EPYC), summing to 2.2 min.", "r²SCAN single point, 7 runs: from 30 s (59 atoms, 24 k-points) to 2.8 min (59 atoms, 180 k-points) on 16 vCPUs (AMD EPYC), summing to 7.7 min.", "r²SCAN single point (10 atoms, 144 k-points): 9 s on 4 vCPUs (AMD EPYC).", "Together these used 2.8 vCPU-hours.", "Its runs, timed or not, include those on the perfect crystal, but not any shared ones behind its element's energy."]}}